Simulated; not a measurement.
{"formula": "BeCoI4", "space_group": "I-4", "property": "relaxed structure and formation energy", "method": {"name": "r²SCAN+U+rVV10 (U = 2.3 eV on Co)", "program": "our DFT code", "known_error": "On oxides and halides with a U in our tests, it missed measured formation enthalpies by 0.03 eV per atom and volumes by 2% on average. Its competing phases and elements may have used any of our builds. Put on one zero, their energies agreed within 0.13 meV per atom in nine of ten, but about one magnetic run in fifty ended in another state."}, "notes": ["A learned potential took the relaxation's first steps, and DFT finished it. No distortion of lower symmetry was looked for, except any that an order of spins or orbitals brings, so the crystal may be unstable against one.", "The values with spin–orbit coupling rest on a further run, with no atom moved and the spins started along c. All the others leave it out. In our tests on six compounds, our DFT code and VASP differed by 0.01 eV per atom on average in the coupling's effect on the formation energy.", "The hull is built from a list of measured and predicted phases of these elements, in the same method. Most of those were relaxed by a learned potential and then loosely by DFT, which in a few left the potential's cell as it was.", "The energies of the metals with a U, and of O₂, F₂ and Cl₂, each have a shift that is fitted to measured formation enthalpies.", "The formation energy is relative to hcp Be, Co's fitted energy and solid I₂.", "Our list of phases has no other structure of this formula, so none was compared.", "Its gap is called direct or indirect in the zone of the magnetic cell, which is twice as large as the crystal's primitive cell and folds its bands.", "In our tests on five chlorides and bromides, the gap in r²SCAN with a U was up to 1.5 eV too narrow.", "With spin–orbit coupling a gap in r²SCAN+U+rVV10 is usually too narrow, so it needn't be nearer the real one than the gap without.", "r²SCAN+U+rVV10 can choose the wrong magnetic order, or give one to a crystal that really has none."], "caution": "Some of these results are doubtful; see the notes after them.", "values": {"formation_energy_eV_per_atom": -0.457, "energy_above_hull_meV_per_atom": 6, "band_gap_eV": 2.24, "gap_is_direct": false, "least_direct_gap_eV": 2.31, "density_g_per_cm3": 4.66, "volume_Å3_per_atom": 34.19, "magnetic_order": "antiferromagnetic", "kind_of_order_is_decided_in_this_method": true, "net_moment_μB_per_formula_unit": 0.0, "formation_energy_with_spin_orbit_eV_per_atom": -0.439, "band_gap_with_spin_orbit_eV": 2.03, "dimensions_of_bonding": 3, "is_polar": false, "nearest_neighbours_Å": {"Be–I": 2.42, "Co–I": 2.61}, "neighbours": {"Be": "4 I at 2.42 Å [BeI₄ tetrahedron]", "Co": "4 I at 2.61 Å [CoI₄ tetrahedron, angles 107 to 114°]", "I": "1 Be at 2.42 Å and 1 Co at 2.61 Å"}, "lowest_mixture_of_other_formulas": [{"formula": "BeI2", "space_group": "I4_1/acd", "share_of_atoms": 0.5, "formation_energy_eV_per_atom": -0.65, "structure_is_from": "the Materials Project"}, {"formula": "CoI2", "space_group": "P-3m1", "share_of_atoms": 0.5, "formation_energy_eV_per_atom": -0.276, "structure_is_from": "the Materials Project"}], "energy_above_that_mixture_meV_per_atom": 6}, "structure": {"cell": {"a": 6.094, "c": 11.046}, "sites": [["Be", "2a", 0, 0, 0], ["Co", "2c", 0, 0.5, 0.25], ["I", "8g", 0.2381, 0.2309, 0.1209]], "relaxed_in": "r²SCAN+U+rVV10 (U = 2.3 eV on Co)", "before_relaxation": {"source": "a calculated one from the Alexandria database", "space_group": "I-4", "cell": {"a": 6.444, "c": 10.848}, "sites": [["Be", "2a", 0, 0, 0], ["Co", "2c", 0, 0.5, 0.25], ["I", "8g", 0.211, 0.2352, 0.1223]]}}, "notes_on_the_results": {"notes": ["The lowest orders that were compared lie within 1 meV per magnetic atom of each other, so in this method the crystal would order only below about 10 K, if at all, unless other pairs of spins couple more strongly.", "Through its 4 I, Be shares corners with 4 Co. Through its 4 I, Co shares corners with 4 Be.", "Occupations of the d shells' natural orbitals, out of 1 for each spin, with U = 2.3 eV on Co: Co, majority 1.00 × 5 and minority 0.99 × 2, 0.15, 0.13, 0.12.", "The electrons with a U may settle in several states, and this is the lowest that a search found in this cell."]}, "run_times": {"relaxation_and_ground_state": ["The learned potential PET-OMat, first guess at the structure, which DFT may not use (6 atoms): 12 s on 4 vCPUs (AMD EPYC).", "Our DFT code, r²SCAN+U+rVV10 single point, 11 runs (spin-polarised): from 12 s (6 atoms, 4×4×4 k-mesh, light settings) to 35 s (6 atoms, 6×6×6 k-mesh) on 4 vCPUs (Intel Xeon), summing to 3.6 min.", "Our DFT code, r²SCAN+U+rVV10 single point, 2 runs (12 atoms, spin-polarised): 11 s (32 k-points, light settings) and 37 s (108 k-points) on 16 vCPUs (Intel Xeon).", "Our DFT code, r²SCAN+U+rVV10 search for the lowest filling of the orbitals, 2 runs (spin-polarised, light settings): 32 s (6 atoms, 16 k-points) and 45 s (12 atoms, 8 k-points) on 4 vCPUs (Intel Xeon).", "Our DFT code, r²SCAN+U+rVV10 relaxation (6 atoms, 4×4×4 k-mesh, spin-polarised, 7 steps): 26 s on 16 vCPUs (Intel Xeon).", "Our DFT code, r²SCAN+U+rVV10 single point (6 atoms, 32 k-points, light settings): 20 s on 4 vCPUs (Intel Xeon).", "Our DFT code, r²SCAN+U+rVV10 single point with band energies, 3 runs (12 atoms, spin-polarised): from 20 s (18 k-points, bands at 13 k-points) to 2.0 min (108 k-points, bands at 117 k-points) on 16 vCPUs (Intel Xeon), summing to 3.1 min.", "Our DFT code, r²SCAN+U+rVV10+SOC single point with band energies, 2 runs (12 atoms, 18 k-points): 38 s (bands at 13 k-points) and 54 s (with a search for the band edges over many further k-points) on 16 vCPUs (Intel Xeon).", "Together these used 1.9 vCPU-hours."]}}